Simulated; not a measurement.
{"film": "amorphous In–Ga–Zn oxide (In:Ga:Zn = 4:2:3)", "defect": "one added F", "series": "Added F atoms in amorphous In–Ga–Zn oxide (In:Ga:Zn = 4:2:3), from site to site", "method": "Plane-wave PAW DFT in our DFT code, at the one k-point (¼, ¼, ¼) and at the film's own fixed lattice. r²SCAN found the structures, with the middle of a smooth cutoff at 330 eV in the searches and then at 540 eV. HSE06, DD-PBE0 and HISS are single points at those structures, at 510 eV. DD-PBE0 has 1/ε∞ = 0.267 of exact exchange, by the film's calculated ε∞, and HISS is a double range-separated hybrid. An even number of electrons was relaxed without spin, and then tested for a lower magnetic state in r²SCAN, but not in the hybrids. \"HSE06, relaxed\" is no single point, but has each structure converged again in HSE06. At each charge DFT relaxed starting structures about the site. Where a first round of those gave a form of the wanted sort, with an even number of electrons, a learned potential proposed more. The lowest form of that sort was taken, which needn't be the lowest in the cell. Where hops were searched, it then settled, step by step, into any lower minimum that it reaches with its charge kept, either over less than 0.2 eV or, if that minimum is no hop away, by a way no higher than its lowest hop. The film wasn't annealed about it. Only the ion F⁻ was searched, between the film's atoms or in the place of an O that it pushes out. The first starts lay within about 3.5 Å of the chosen O, and were followed wherever they relaxed to. A formation energy has the Fermi level at the same method's conduction edge, counts F from ½F₂ at rest, and has Kumagai and Oba's correction for a charge's images. The edges are from a 2×2×2 mesh through Γ. Electrons that spread over more than a quarter of the atoms are the band's, and give no value. Atoms' charges and spins, lengths and harmonic wavenumbers are r²SCAN's, the last with all but the defect's own atoms held. A free energy adds the ideal gases, those atoms' modes and an O₂'s spin states, less the chosen O's three modes for each O of the film that those atoms include or replace, and no other change in the film's vibrations or edges. To see whether the glass itself had relaxed, each of r²SCAN's forms was undone and relaxed, which can miss a gain. A form one hop away wasn't, and may include one. It's the end of a hop that was recorded, and others may end lower. In, Ga and Zn count as bonded to O, F or N within 2.65, 2.35 and 2.5 Å, and to Cl within 0.35 more. Two anions are bonded within 2.1 Å, or 2.3 with Cl. A metal's count of O leaves out an added O₂. Its bond to O is broken or made if it passes that length by 0.15 Å on both sides. Coordinates are in Å from the middle of the defect's anions, or from the O that has most of a lone hole, as are a form's distances to the chosen site and to other forms. The film's change leaves out any atom that is added or taken out, with its bonds.", "film's_making": "The film is modelled by 6 cubic, periodic and stoichiometric cells of 168 atoms, with no surface and no hydrogen of their own. A learned potential cooled each from a melt, at 10 K/ps from 1,900 to 700 K, at no pressure. 2 more of this film's cells were dropped for beginning to crystallise. r²SCAN relaxed the cells to zero pressure, though a cube keeps a shear stress of about 1 GPa, and aged them: it put a vacancy (neutral, and +2) or a proton at each O, or a hydride beside each metal atom, relaxed, undid that and relaxed again, and kept any form that was over 0.04 eV lower with no O–O or metal–metal bond. A wider search can still find lower ones. A sputtered or ALD film isn't made so, and its structure may differ.", "known_errors": "At 30 sites of ten such defects in three compositions, r²SCAN's search was repeated with up to twice the starts and other random shakes. Of their 55 forms, 51 kept their energy within 0.05 eV. The other four differed by 0.3 to 0.5 eV (20 to 35% of r²SCAN's mean gap), two each way, so a search can miss a lower form. In cells four times as large, relaxed again in r²SCAN at the lower cutoff and with no new search, 55 formation energies moved by 0.13 eV, and 39 levels by 0.12 (root mean squares; both about 9% of that gap). Those of charged added O, of two holes and of two trapped electrons moved by up to 0.5. At the same structures, 16 r²SCAN levels differed in VASP by 0.04 eV, and 47 formation energies by 0.08 (root mean squares; 3 and 6% of that gap).", "lab_check": "No energy or level of this defect in an amorphous film was compared with a measurement, so those and their trends with composition are unchecked. In crystals, the enthalpies of making ZnF₂ and GaF₃ from their metals' oxides and F₂, with O₂ given off, were compared with measured ones, at 298 K and with r²SCAN's harmonic modes. HSE06's were 2.5% off (0.05 eV for each F; a root mean square), within our bar of 0.2 eV, r²SCAN's and DD-PBE0's 3%, and HISS's 6%. HSE06's gap of amorphous InGaZnO₄ is 21% under measured ones, and DD-PBE0's and HISS's are 8 to 9% over.", "cell": {"atoms": "In32 Ga16 Zn24 O96", "side_Å": 13.03, "film's_density_g/cm³": 6.04}, "site": "cell 6, site 86, an O that was chosen at random, apart from its cell's others", "cell's_gap_eV": {"r²SCAN": 1.01, "HSE06": 2.14, "DD-PBE0": 3.0, "HISS": 3.04, "HSE06, relaxed": 2.21}, "calculated_static_permittivity_in_the_correction": 13.1, "charges": [{"charge": "−1", "starting_structures": "45", "it_is": "a fluoride ion", "its_anions": [{"atom": "F", "its_metals_(and_how_many_O_each_has)": "In at 2.25 Å (5 O), In at 2.28 Å (4 O), Zn at 2.29 Å (4 O)", "Bader_charge_e": -0.81}], "from_the_chosen_site_Å": 3.46, "film's_change": {"furthest_move": "Zn by 1.26 Å", "move_over_0.5_Å": "1 Zn and 2 O", "bonds_broken": "1 In–O and 1 Zn–O", "bonds_made": "1 In–O and 1 Zn–O"}, "atoms_within_3.5_Å_xyz": "F 0.00 0.00 0.00; In 0.86 0.19 -2.07; In -1.90 -1.09 -0.62; Zn 1.18 1.81 0.76; O -0.56 -1.35 -2.19; O 2.17 1.47 -0.97; O -2.74 0.30 0.66; O 1.96 0.54 1.99; O -0.43 2.91 -0.18; Ga -2.11 0.62 2.34; Zn -0.11 -3.10 0.91; Ga 2.37 -1.29 1.89; O -1.92 -2.69 0.66; O 0.89 -2.29 2.33; O -0.33 1.84 -2.84; O -0.90 1.93 2.73", "its_own_atoms'_wavenumbers_cm⁻¹": [309, 275, 153], "formation_energy_eV": {"r²SCAN": -3.15, "HSE06": -3.03, "DD-PBE0": -3.42, "HISS": -3.51, "HSE06, relaxed": -3.08}, "of_which_the_images'_correction_in_r²SCAN_eV": 0.07, "to_add_for_a_free_energy_eV": {"against": "1 bar of F₂", "100 °C": 0.31}}], "note_on_the_runs": "A run of rough relaxations has up to four, with the time of all and the steps of the longest.", "run_times": ["rough r²SCAN relaxations of a search, in our DFT code, 13 runs (168 to 169 atoms): 102 to 1,457 s each on 4 vCPUs (AMD EPYC, Intel Xeon).", "relaxations with a learned potential, and not DFT (169 atoms): 8 s on one shared H100.", "r²SCAN relaxation and single point, in our DFT code, 2 runs (168 to 169 atoms): 218 to 243 s each on 8 vCPUs (AMD EPYC).", "single points in HSE06, DD-PBE0, HISS, with the search for lower states, in our DFT code (169 atoms): 45 s on one H100.", "HSE06 relaxation and single point, in our DFT code, 2 runs (168 to 169 atoms): 25 s each on one H100.", "r²SCAN force constants by finite differences, in our DFT code, 2 runs (168 to 169 atoms): 210 to 225 s each on 8 vCPUs (AMD EPYC).", "the molecule F₂ in each method, with its modes, in our DFT code (2 atoms): 270 s on 8 vCPUs (AMD EPYC).", "rough r²SCAN relaxations of a search, in our DFT code (168 atoms): 51 s on 8 vCPUs (AMD EPYC).", "single points in HSE06, DD-PBE0, HISS, with the search for lower states, in our DFT code (168 atoms): 53 s on one H200.", "single points in r²SCAN, HSE06, DD-PBE0, HISS, with the search for lower states, in our DFT code (168 atoms): 136 s on one H200.", "single points in HSE06, with the search for lower states, in our DFT code (168 atoms): 36 s on one H200."]}